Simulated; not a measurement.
{"formula": "Ag2HfAs2O6", "space_group": "C2/m", "property": "effective masses", "method": {"name": "r²SCAN without spin–orbit coupling or phonons, as the bare bands' conductivity masses, averaged over each edge's carriers at 300 K", "program": "The DFT code and BoltzTraP2 26.3.1", "known_error": "In our tests against HSE06 with spin–orbit coupling, r²SCAN's mean masses were 8% off for the electrons of 12 semiconductors and 13% off for the holes of nine, which were mostly too light."}, "notes": ["A carrier's mass is the harmonic mean over directions.", "The distance to the next band is the least at one k-point, among the states within 0.1 eV of the edge.", "Coordinates of k are in the reciprocal axes of the conventional cell.", "The remaining notes are on the crystal's structure and ground state.", "r²SCAN puts Cu's and Ag's filled d levels too high, so such a compound's gap is typically 0.8 to 1.5 eV too narrow, and can close."], "values": {"electron_mass_mₑ": 0.55, "electron_masses_by_direction_mₑ": {"at 17° from the normal to the bc plane": 0.4, "along b": 0.58, "at 17° from c": 0.83}, "electron_density_of_states_mass_mₑ": 0.56, "effective_density_of_conduction_states_at_300_K_per_cm3": 1e+19, "conduction_bottom_at": "zone-boundary point k = (1, 0, 0)", "distance_to_the_next_conduction_band_eV": 1.68, "hole_mass_mₑ": 1.1, "hole_masses_by_direction_mₑ": {"at 18° from the normal to the bc plane": 0.67, "along b": 1.1, "at 18° from c": 2.1}, "hole_density_of_states_mass_mₑ": 1.1, "effective_density_of_valence_states_at_300_K_per_cm3": 2.9e+19, "valence_top_at": "Γ", "distance_to_the_next_valence_band_eV": 0.95}, "structure": {"cell": {"a": 8.854, "b": 5.564, "c": 7.805, "beta": 104.88}, "sites": [["Ag", "4i", 0.145, 0, 0.4461], ["Hf", "2a", 0, 0, 0], ["As", "4i", 0.2889, 0, 0.758], ["O", "4i", 0.206, 0, 0.9308], ["O", "8j", 0.0846, 0.2543, 0.2004]], "relaxed_in": "r²SCAN", "starting_structure": "a calculated one from the Alexandria database"}, "ground_state": {"method": "r²SCAN", "program": "dft", "energy_above_hull_meV_per_atom": 84, "magnetic_order": "none"}, "run_times": {"this_property": ["r²SCAN single point with band energies (11 atoms, 48 k-points, bands at 85 k-points): 19 s on 4 vCPUs (AMD EPYC).", "r²SCAN single point with band energies, 4 runs (11 atoms, 48 k-points): from 10 s (bands at 257 k-points) to 14 s (bands at 320 k-points) on 16 vCPUs (AMD EPYC), summing to 48 s.", "BoltzTraP2, band interpolation and Boltzmann transport (11 atoms, 2 bands, 602 irreducible k-points): 6 s on 4 vCPUs (AMD EPYC).", "Together these used 14 vCPU-minutes."]}}